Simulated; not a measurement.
{"material": "amorphous Sb₂₈Te₄₁S₃₁", "family": "selector and phase-change alloys", "design": {"base": "Te", "second": "S", "second_percent": 31, "third": "Sb", "third_percent": 28, "fourth": null, "fourth_percent": 0}, "nominal_atomic_percent": {"S": 31.0, "Sb": 28.0, "Te": 41.0}, "method": "One cell of this glass, which learned potentials quenched from the melt and DFT then relaxed. One cell's values scatter about the glass's. The melts were cooled under a load, which was chosen to bring six trial glasses near their measured densities. So fast a quench leaves more disorder than a real glass has, and the composition may really crystallise or unmix. VASP then calculated the cells in r²SCAN+rVV10 at one k-point, without spin. A cell counts as relaxed if no force is over 0.15 eV/Å. A learned potential proposes how the ions follow a strain or a field, and directions in which it slides are pinned. That can leave one cell's modulus a fifth too high. The moduli are Voigt's averages, an upper bound. Neighbours are counted within 0.4 Å of the sum of their covalent radii but not across four-membered rings, and their means are over the atoms. The mean bond length averages each kind of bond's median. The formation energy is from the elements' crystals and molecules, whose runs had their own cutoff and k-meshes, with no correction. The electrons' responses are plain r²SCAN's. The spectrum is of independent electrons on a finer mesh, with the empty bands raised by HSE06's shift. Tauc's line is fitted where α is 100,000 to 400,000 per cm. The index is at 1550 nm, from that spectrum alone. The index leaves out the defects' absorption, below the Tauc gap or under 0.25 eV in r²SCAN. A nearly gapless cell's index can be a fifth from the others'.", "check_against_measurements": {"summary": "Against measurements on chalcogenide films and glasses, this method's mean error, and its root-mean-square error in a change, were: density 3% low and 4% (32 cases, and 1 with no value); Young's modulus 14% low and 20% (32 cases); index 7% high and 11% (18 cases); dielectric constant κ 4% high and 24% (8 cases, and 2 with no value); Tauc gap 22% low and 29% (27 cases). Over amorphous materials of all sorts, they were 1% high and 2% for 50 bond lengths, and 1% high and 13% for 53 coordination numbers. Between like materials the Tauc gap did no better than predicting no change. There were too few cases to judge dielectric constant κ. No formation energy or thermal conductivity was compared.", "properties": {"density": {"bar": "met", "least_change_taken_as_resolved": "10%"}, "Young's modulus": {"bar": "missed, with an error in a change of 20%, against a bar of 13% and 44% for predicting no change", "least_change_taken_as_resolved": "22%"}, "refractive index": {"bar": "missed, with an error in a change of 11%, against a bar of 3.5% and 22% for predicting no change", "least_change_taken_as_resolved": "13%"}, "mean bond length": {"bar": "missed, with an error in a change of 2.7% among films, against a bar of 2% and 22% for predicting no change", "least_change_taken_as_resolved": "4%"}, "mean coordination number": {"bar": "missed, with an error in a change of 13% (15% among films), against a bar of 10% and 69% for predicting no change", "least_change_taken_as_resolved": "17%"}}, "failed": {"Tauc gap, between like materials": "an error in a change of 29%, against a bar of 9% and 24% for predicting no change"}}, "atoms_in_the_cell": {"S": 31, "Sb": 28, "Te": 41}, "density_g_per_cm3": 5.027, "youngs_modulus_gpa": 17.309, "mean_coordination": 2.5, "mean_bond_length_angstrom": 2.684, "formation_energy_ev_per_atom": -0.058, "refractive_index": 3.993, "tauc_gap_ev": 0.779, "bulk_modulus_gpa": 15.636, "shear_modulus_gpa": 6.579, "hse06_gap_between_levels_at_gamma_ev": 0.602, "failures": ["It gave no response to a field. Its ε∞ was very uneven or far too large, as a level in the gap can make it, and is left out."], "structure_from_the_learned_potential": {"cubic_cell_side_angstrom": 14.562, "positions_angstrom": {"S": [[12.756, 5.766, 12.356], [1.366, 7.4, 14.401], [6.461, 12.608, 8.006], [8.223, 1.603, 11.101], [5.303, 5.458, 5.922], [9.727, 5.767, 0.108], [9.469, 12.901, 9.658], [9.354, 4.661, 11.424], [5.032, 5.471, 2.205], [0.843, 10.728, 0.993], [0.846, 2.227, 1.527], [12.021, 3.622, 2.989], [5.493, 1.344, 8.887], [1.666, 6.119, 6.429], [0.143, 2.777, 12.44], [3.102, 3.505, 8.251], [10.591, 13.699, 6.234], [3.289, 0.78, 13.964], [12.311, 1.075, 0.371], [11.659, 10.76, 7.774], [10.924, 1.458, 8.868], [13.248, 0.376, 3.559], [12.505, 4.288, 6.935], [0.91, 5.515, 2.715], [12.555, 7.441, 0.874], [9.975, 9.531, 14.162], [3.023, 3.159, 4.388], [3.037, 4.257, 14.042], [8.537, 10.76, 6.346], [3.018, 8.454, 2.986], [3.164, 9.909, 12.796]], "Sb": [[8.345, 11.283, 0.237], [0.74, 4.428, 0.463], [9.374, 10.549, 8.776], [0.762, 9.606, 13.403], [11.591, 13.438, 8.501], [14.254, 2.686, 3.648], [0.879, 3.794, 7.231], [10.455, 6.802, 11.986], [4.425, 1.307, 1.577], [10.793, 11.296, 5.466], [4.5, 7.621, 1.183], [3.728, 5.884, 7.889], [3.312, 5.645, 4.088], [8.257, 1.054, 8.69], [6.438, 12.836, 5.542], [4.386, 11.686, 14.007], [11.181, 1.282, 2.54], [5.823, 1.714, 11.524], [2.418, 3.568, 11.751], [10.244, 7.798, 1.529], [11.538, 2.079, 6.53], [10.432, 5.9, 6.328], [4.477, 13.655, 8.977], [4.959, 2.917, 5.88], [12.101, 4.955, 0.149], [12.882, 3.524, 10.939], [0.676, 8.103, 2.123], [8.21, 5.773, 9.563]], "Te": [[2.046, 13.322, 0.048], [6.937, 10.418, 11.942], [6.269, 13.593, 1.702], [6.53, 9.36, 2.204], [1.084, 12.797, 11.56], [12.032, 11.738, 13.071], [8.206, 0.739, 5.163], [5.581, 4.586, 10.456], [14.26, 5.529, 9.242], [2.633, 13.849, 3.092], [2.88, 11.182, 6.792], [14.285, 9.021, 5.311], [0.204, 1.432, 9.213], [14.405, 9.384, 9.679], [7.464, 7.797, 12.921], [5.224, 6.273, 12.635], [10.812, 7.325, 9.135], [3.936, 14.328, 5.643], [0.326, 11.985, 8.949], [5.563, 13.243, 11.664], [12.588, 11.412, 1.934], [5.088, 9.88, 5.635], [2.423, 8.848, 8.226], [13.93, 11.609, 4.398], [1.837, 6.227, 10.861], [13.219, 14.003, 11.93], [10.987, 2.407, 13.396], [4.564, 9.585, 10.027], [9.942, 12.361, 2.562], [9.568, 13.476, 13.256], [11.805, 9.81, 11.036], [8.242, 3.803, 7.529], [9.121, 5.453, 3.78], [6.466, 2.83, 14.333], [4.402, 11.414, 2.642], [14.002, 0.562, 6.718], [11.538, 8.232, 4.879], [6.191, 8.689, 8.006], [8.305, 0.845, 0.457], [6.751, 2.553, 3.682], [8.393, 7.759, 5.131]]}}, "structure_relaxed_by_dft": {"cubic_cell_side_angstrom": 14.71, "positions_angstrom": {"S": [[12.914, 5.805, 12.491], [1.351, 7.487, 14.518], [6.78, 12.89, 7.937], [8.271, 1.687, 11.216], [5.308, 5.593, 5.96], [9.822, 6.005, 0.243], [9.769, 13.015, 9.869], [9.531, 4.8, 11.524], [5.044, 5.492, 2.264], [0.647, 10.793, 1.019], [0.904, 2.243, 1.552], [12.098, 3.543, 3.004], [5.713, 1.442, 8.85], [1.672, 6.119, 6.529], [0.127, 2.695, 12.49], [3.21, 3.599, 8.369], [10.598, 13.699, 6.32], [3.229, 0.64, 14.258], [12.554, 1.268, 0.206], [11.938, 10.867, 7.914], [11.182, 1.462, 8.855], [13.446, 0.332, 3.452], [12.601, 4.203, 6.901], [0.876, 5.532, 2.665], [12.704, 7.739, 0.587], [10.01, 9.774, 14.215], [3.083, 3.199, 4.446], [3.007, 4.32, 14.182], [8.745, 10.627, 6.656], [2.981, 8.483, 2.958], [3.074, 10.106, 13.025]], "Sb": [[8.313, 11.449, 0.257], [0.701, 4.414, 0.445], [9.763, 10.582, 9.103], [0.659, 9.708, 13.557], [11.773, 13.596, 8.563], [14.386, 2.668, 3.646], [1.029, 3.716, 7.256], [10.691, 6.974, 11.955], [4.354, 1.207, 1.676], [10.879, 11.27, 5.67], [4.464, 7.606, 1.185], [3.756, 6.013, 7.966], [3.315, 5.696, 4.137], [8.319, 1.043, 8.818], [6.671, 13.149, 5.455], [4.12, 11.918, 14.27], [11.409, 1.225, 2.379], [5.843, 1.701, 11.582], [2.374, 3.578, 11.908], [10.466, 8.172, 1.403], [11.704, 1.928, 6.489], [10.532, 5.738, 6.561], [4.74, 13.858, 8.898], [5.071, 3.027, 5.905], [12.123, 5.138, 0.21], [12.897, 3.59, 11.224], [0.635, 8.132, 2.093], [8.236, 5.851, 9.717]], "Te": [[1.761, 13.465, 0.237], [6.945, 10.54, 12.178], [6.328, 13.716, 1.838], [6.488, 9.424, 2.184], [0.941, 13.08, 11.765], [12.029, 12.001, 13.197], [8.395, 0.893, 5.19], [5.664, 4.792, 10.454], [14.401, 5.379, 9.281], [2.604, 13.956, 3.159], [3.087, 11.258, 6.851], [14.308, 9.002, 5.336], [0.465, 1.076, 8.985], [0.006, 9.627, 9.796], [7.563, 7.911, 12.997], [5.281, 6.387, 12.774], [11.137, 7.481, 9.217], [4.17, 14.561, 5.579], [0.549, 12.323, 9.105], [5.555, 13.485, 11.636], [12.484, 11.384, 2.015], [5.263, 9.98, 5.719], [2.455, 8.998, 8.328], [13.954, 11.583, 4.404], [1.749, 6.198, 10.926], [13.139, 14.181, 11.879], [11.012, 2.618, 13.626], [4.668, 9.692, 10.178], [9.826, 12.071, 2.832], [9.604, 13.727, 13.643], [12.095, 9.963, 11.233], [8.303, 3.847, 7.69], [9.111, 5.479, 4.043], [6.375, 2.682, 14.384], [4.403, 11.429, 2.521], [14.215, 0.444, 6.494], [11.587, 8.14, 4.914], [6.277, 8.795, 8.172], [8.287, 0.946, 0.698], [6.936, 2.747, 3.732], [8.54, 7.857, 5.35]]}}, "run_times": ["melt and quench on a learned NEP in LAMMPS, and an anneal on PET-MAD-S 1.6, 6 runs (100 atoms): 739 to 1,071 s each on 4 vCPUs (AMD EPYC, Intel Xeon).", "r²SCAN+rVV10 relaxation in VASP, 6 runs (100 atoms): 1,157 to 4,193 s each on 16 vCPUs (AMD EPYC, Intel Xeon).", "r²SCAN response to a field in VASP, 3 runs (100 atoms): 3,809 to 4,222 s each on 16 vCPUs (AMD EPYC).", "r²SCAN+rVV10 force constants in VASP, 3 runs (100 atoms): 651 to 769 s each on 16 vCPUs (AMD EPYC, Intel Xeon).", "r²SCAN+rVV10 elastic constants in VASP, 5 runs (100 atoms): 1,195 to 1,739 s each on 16 vCPUs (AMD EPYC, Intel Xeon).", "HSE06 levels in VASP, 4 runs (100 atoms): 217 to 268 s each on 16 vCPUs (AMD EPYC).", "r²SCAN optical spectrum in VASP, 4 runs (100 atoms): 421 to 1,077 s each on 16 vCPUs (AMD EPYC, Intel Xeon).", "r²SCAN response to a field in VASP, with no result: 115 s on 16 vCPUs (AMD EPYC).", "r²SCAN+rVV10 elastic constants in VASP, with no result: 274 s on 16 vCPUs (AMD EPYC)."]}